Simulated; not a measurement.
{"formula": "NbNi12Ge3", "space_group": "P4/mmm", "property": "optical response and colour of a metal", "method": {"name": "r²SCAN", "program": "dft", "known_error": "In our tests on 21 metals, its reflectance near 633 nm missed the measured one by 4 percentage points in the median, but by 19 to 28 in copper, TiN and AuAl₂, and in an earlier test by 38 in VN."}, "notes": ["The spectrum is that of independent particles, without local fields or spin–orbit coupling. The free electrons' damping isn't calculated, but taken as 0.1 eV. The transitions between bands are smeared by 0.1 eV, and their lifetimes, which would smooth peaks and dips, are left out.", "A reflectance is a flat surface's at normal incidence, and the colour is that of its mirror reflection in daylight. They and ε are means over polarisations. The film is free-standing and has that mean ε, and the sunlight is AM1.5G. The sphere is far smaller than the wavelength, and a value for a range is a mean over photon energy.", "The lowest plasmon is taken as the first energy at which ε₁ rises through zero with an ε₂ under 2, or under 5 if that zero is sharp. The strongest peak of energy loss can lie far higher. Over 8 eV ε₁ often grazes zero, so the plasmon can be many eV wide, and another zero could have counted. Its energy hasn't been tested against measurement."], "structure": {"cell": {"a": 3.568, "c": 14.183}, "sites": [["Nb", "1a", 0, 0, 0], ["Ni", "1c", 0.5, 0.5, 0], ["Ni", "1d", 0.5, 0.5, 0.5], ["Ni", "2h", 0.5, 0.5, 0.2526], ["Ni", "4i", 0, 0.5, 0.1286], ["Ni", "4i", 0, 0.5, 0.3764], ["Ge", "1b", 0, 0, 0.5], ["Ge", "2g", 0, 0, 0.2558]], "relaxed_in": "r²SCAN", "starting_structure": "a calculated one from the Alexandria database"}, "values": {"unscreened_plasma_energy_of_free_electrons_eV": 2.08, "least_unscreened_plasma_energy_over_polarisations_eV": 1.15, "polarisation_of_plasmon_and_onset": "across c", "lowest_plasmon_eV": 18.01, "interband_onset_eV": null, "reflectance_percent": {"450 nm": 58, "550 nm": 61, "633 nm": 68, "650 nm": 68}, "permittivity_at_633_nm": {"ε1": -12, "ε2": 29}, "interband_ε2": {"0.5 eV": 34, "0.75 eV": 57, "1 eV": 61, "1.25 eV": 61, "1.5 eV": 54, "2 eV": 26, "3 eV": 14, "5 eV": 9.1}, "plasmonic_quality_−ε1/ε2_at_633_nm": 0.42, "colour_CIELAB": {"L*": 83, "a*": 3, "b*": 4, "C*": 5}, "sunlight_absorbed_by_an_opaque_piece_percent": 36, "daylight_through_a_10_nm_film_percent": 18, "width_of_hyperbolic_range_eV": 0.0, "absorption_of_a_small_sphere_in_water_um2_per_um3": {"400 to 700 nm": 13, "700 to 1350 nm": 2.5}, "mean_interband_ε2_from_800_to_2500_nm": 55}, "ground_state": {"method": "r²SCAN", "program": "dft", "energy_above_hull_meV_per_atom": 5, "magnetic_order": "none"}, "notes_on_the_results": {"notes": ["The free electrons' plasma energy is 2.08 eV (2.4 across c and 1.2 along c). The plasmon is given for light polarised across c, where the crystal conducts best. That polarisation's ε₁ first rises through zero at 0.28 eV, but with an ε₂ of 48 that is too damped to count as a plasmon. The lowest zero that is sharp, or has little loss, is the plasmon at 18.01 eV.", "Up to 8 eV, the mean ε₂ of the transitions between bands has a local peak of 63 at 1.1 eV. For light polarised across c, the ε₂ of the transitions between bands is already over 1 at 0.3 eV, the lowest energy that is looked at, so no onset is given. A clear window, in which it stays under 1 just above the plasmon, is looked for only where the plasmon lies under 5 eV.", "The absorption of a small sphere of it in water has no strong, clear peak between 0.5 and 5 eV, but rises to 54 μm² per μm³ by 5 eV. The sphere's plasmon needs ε₁ near −3.5 and a small ε₂.", "From 5.14 eV to 5.24 eV, ε₁ is negative for one polarisation and positive for another, and that is the widest of several such stretches. But to count as hyperbolic it has to be larger in size than ε₂ in both, and no such range is 0.05 eV wide. Within that stretch it comes nearest at 5.20 eV, where ε is −1.1 + 7.7i across c and 0.23 + 9.7i along c."]}, "run_times": {"this_property": ["r²SCAN single point with independent-particle optics (16 atoms, 324 k-points, 162-point k-mesh for the optics, 264 bands, k·p interpolation between the k-points): 4.6 min on 4 vCPUs (Intel Xeon)."]}}